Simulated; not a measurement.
{"formula": "La6CP2S3", "space_group": "C2/m", "property": "orbital make-up of the electronic states", "method": {"name": "r²SCAN+rVV10, with Löwdin's projections of the states", "program": "our DFT code", "known_error": "In our tests on 61 crystals, our DFT code and VASP agreed within 0.05 eV on a centre and 1 point on a share nine times in ten, but another choice of orbitals often changes a share by 10 to 60% of itself, and typically moves a centre by 0.1 eV, or by 0.3 for an early metal's d and 0.7 for a metal's p."}, "notes": ["Our DFT code projects the states on free atoms' orbitals, made orthogonal by Löwdin's method, and our own script averages over energy, so counts and shares are approximate.", "A shell's centre is the mean energy of the middle 80% of its filled states, over all its element's atoms, and its marks are the means around their 10% and 90% points. Its count includes its share of the bonds, so a formally empty shell has one too.", "Energies are from the Fermi level, and states are counted down to −12 eV, or −17 for La 5d, C 2p, P 3p and S 3p. A shell may have gaps between its marks, so its centre is a mean and needn't be a level. Weight in a distant band can pull a mark far out, and the centre too.", "Densities of states are of both spins, and are converged to about 5%, except beside narrow peaks and in dips. Those at the Fermi level are averaged over about 0.1 eV, so beside a steep edge they take in its tail.", "The rest of the states lies in shells that aren't named, such as most elements' outer s, or in no orbital, as between the atoms. Most metals' empty p shells aren't projected on, so their neighbours' counts and shares take in part of that weight.", "The d shell of La is wide enough to take in part of the neighbours' states, so its weight in the filled states and at the Fermi level can be too high.", "The f shell of La is empty in the free atom, so its count is mixed in from other states, and its weight in the filled states and at the Fermi level depends much on the projection."], "structure": {"cell": {"a": 18.162, "b": 4.133, "c": 8.393, "beta": 103.67}, "sites": [["La", "4i", 0.155, 0, 0.0793], ["La", "4i", 0.1664, 0, 0.5811], ["La", "4i", 0.5, 0, 0.7773], ["C", "2a", 0, 0, 0], ["P", "4i", 0.3339, 0, 0.667], ["S", "2c", 0, 0, 0.5], ["S", "4i", 0.3313, 0, 0.1655]], "relaxed_in": "r²SCAN+rVV10", "starting_structure": "a calculated one from the Alexandria database"}, "values": {"filled_shells": {"La 5d": {"electrons_per_atom": 1.9, "centre_eV": null, "lower_mark_eV": null, "upper_mark_eV": -0.6}, "La 4f": {"electrons_per_atom": 0.2, "centre_eV": -2.34, "lower_mark_eV": -5.1, "upper_mark_eV": -0.5}, "C 2p": {"electrons_per_atom": 3.2, "centre_eV": -1.28, "lower_mark_eV": -1.7, "upper_mark_eV": -1.1}, "P 3p": {"electrons_per_atom": 3.8, "centre_eV": -2.45, "lower_mark_eV": -3.3, "upper_mark_eV": -2.1}, "S 3p": {"electrons_per_atom": 4.6, "centre_eV": -4.16, "lower_mark_eV": -4.7, "upper_mark_eV": -3.1}}, "states_at_the_fermi_level_per_eV_per_atom": 0.31, "mean_states_per_eV_per_atom_in_ranges_from_the_fermi_level": {"−1.5 to 0 eV": 0.42, "−0.3 to 0 eV": 0.27, "0 to 0.3 eV": 0.35, "0 to 1.5 eV": 0.53}, "shares_at_the_fermi_level_percent": {"La 5d": 76, "La 4f": 10, "S 3p": 4, "P 3p": 3, "C 2p": 2, "the rest": 4}, "states_at_the_fermi_level_per_eV_per_atom_of_its_element": {"La 5d": 0.48, "La 4f": 0.063, "C 2p": 0.093, "P 3p": 0.066, "S 3p": 0.047}}, "ground_state": {"method": "r²SCAN+rVV10", "program": "our DFT code", "energy_above_hull_meV_per_atom": 34, "magnetic_order": "none"}, "notes_on_the_results": {"notes": ["Part of La 5d lies far down, among the s bands, which pull its lower mark down to −9.1 eV, and can pull its centre too, which comes out at −3.08 eV, so neither is given as a value.", "Within 1.5 eV of the Fermi level the density of states, per eV and atom and averaged over about 0.1 eV, is highest (1.58) at −1.25 eV. It stays above half of that from −1.43 to −1.18 eV. Within 1.5 eV of the Fermi level it is lowest (0.086) at −0.80 eV."]}, "run_times": {"this_property": ["Our DFT code, r²SCAN+rVV10 single point with density of states (12 atoms, 405 k-points, 2,048-point k-mesh for the density of states): 79 s on 16 vCPUs (AMD EPYC)."]}}